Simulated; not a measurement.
{"formula": "HfCuSiAs", "space_group": "P4/nmm", "property": "shifts of the vibrations at Γ with pressure", "method": {"name": "harmonic modes at Γ, from force constants by perturbation theory in r²SCAN, in cells with 2% less and more volume, with the shape and atoms relaxed", "program": "The DFT code, with our own scripts for the modes and their slopes", "known_error": "In our only test on a metal, Sb, the slope was nearly twice the measured one, while in 14 insulators without moments, half of 62 measured slopes, all under 10 cm⁻¹ per GPa, were met within 0.4."}, "notes": ["A Grüneisen parameter is −d ln ν/d ln V, and a slope is that times the frequency over the bulk modulus, both at zero pressure and 0 K.", "In our tests, two codes' Grüneisen parameters differed by up to 0.15 for lines above 170 cm⁻¹, and mostly by up to 0.4 for those from 90 to 150, and none under 90 was compared. For a line near 90 cm⁻¹ that pressure softens fast, they were −5.9 and −4.4.", "In our tests on 20 non-magnetic metals in r²SCAN, 1.5 times the k-points along each axis changed the highest line's Grüneisen parameter by 3% or less in 18, and by 10 and 14% in the other two.", "The k-points can move a metal's low modes far: in our tests a denser mesh raised one by half in one metal, and made a large imaginary one real in another.", "The values leave out spin–orbit coupling."], "caution": "Some of these results are doubtful; see the notes after them.", "structure": {"origin_choice": 2, "cell": {"a": 3.622, "c": 9.675}, "sites": [["Hf", "2c", 0.25, 0.25, 0.2813], ["Cu", "2a", 0.75, 0.25, 0], ["Si", "2b", 0.75, 0.25, 0.5], ["As", "2c", 0.25, 0.25, 0.8211]], "relaxed_in": "r²SCAN", "starting_structure": "a calculated one from the Materials Project"}, "values": {"highest_mode_slope_cm-1_per_GPa": 3.3, "highest_mode_gruneisen_parameter": 1.39, "least_gruneisen_parameter_of_modes_from_50_cm-1": 1.01, "modes": [{"frequency_cm-1": 81, "symmetry": "Eg", "allowed_in": "Raman", "gruneisen_parameter": 1.5, "slope_cm-1_per_GPa": 0.9, "kinetic_energy_and_motion": "Hf 74%, As 24%"}, {"frequency_cm-1": 88, "symmetry": "Eu", "allowed_in": "infrared", "gruneisen_parameter": 3.1, "slope_cm-1_per_GPa": 2.1, "kinetic_energy_and_motion": "Cu 77%, Hf 19%"}, {"frequency_cm-1": 118, "symmetry": "B1g", "allowed_in": "Raman", "gruneisen_parameter": 3.2, "slope_cm-1_per_GPa": 2.8, "kinetic_energy_and_motion": "Cu 100%; stretches Cu–As"}, {"frequency_cm-1": 126, "symmetry": "A2u", "allowed_in": "infrared", "gruneisen_parameter": 1.8, "slope_cm-1_per_GPa": 1.7, "kinetic_energy_and_motion": "Cu 43%, Hf 35%, As 18%"}, {"frequency_cm-1": 144, "symmetry": "A1g", "allowed_in": "Raman", "gruneisen_parameter": 1.5, "slope_cm-1_per_GPa": 1.6, "kinetic_energy_and_motion": "Hf 87%"}, {"frequency_cm-1": 181, "symmetry": "Eg", "allowed_in": "Raman", "gruneisen_parameter": 2.08, "slope_cm-1_per_GPa": 2.8, "kinetic_energy_and_motion": "Cu 79%"}, {"frequency_cm-1": 187, "symmetry": "Eu", "allowed_in": "infrared", "gruneisen_parameter": 1.53, "slope_cm-1_per_GPa": 2.1, "kinetic_energy_and_motion": "Si 72%, As 26%"}, {"frequency_cm-1": 197, "symmetry": "A1g", "allowed_in": "Raman", "gruneisen_parameter": 1.35, "slope_cm-1_per_GPa": 2.0, "kinetic_energy_and_motion": "As 87%; stretches Cu–As"}, {"frequency_cm-1": 204, "symmetry": "A2u", "allowed_in": "infrared", "gruneisen_parameter": 2.04, "slope_cm-1_per_GPa": 3.1, "kinetic_energy_and_motion": "As 59%, Cu 38%; stretches Cu–As"}, {"frequency_cm-1": 217, "symmetry": "Eu", "allowed_in": "infrared", "gruneisen_parameter": 2.01, "slope_cm-1_per_GPa": 3.3, "kinetic_energy_and_motion": "As 52%, Hf 29%, Si 17%"}, {"frequency_cm-1": 225, "symmetry": "Eg", "allowed_in": "Raman", "gruneisen_parameter": 2.24, "slope_cm-1_per_GPa": 3.8, "kinetic_energy_and_motion": "As 66%, Cu 19%, Hf 15%; stretches Cu–As"}, {"frequency_cm-1": 300, "symmetry": "Eg", "allowed_in": "Raman", "gruneisen_parameter": 2.29, "slope_cm-1_per_GPa": 5.1, "kinetic_energy_and_motion": "Si 100%; stretches Si–Si"}, {"frequency_cm-1": 317, "symmetry": "B1g", "allowed_in": "Raman", "gruneisen_parameter": 1.01, "slope_cm-1_per_GPa": 2.4, "kinetic_energy_and_motion": "Si 100%"}, {"frequency_cm-1": 319, "symmetry": "A2u", "allowed_in": "infrared", "gruneisen_parameter": 1.39, "slope_cm-1_per_GPa": 3.3, "kinetic_energy_and_motion": "Si 88%"}], "bulk_modulus_GPa": 134, "percent_change_of_axes_for_1_percent_of_volume": {"a": 0.27, "c": 0.46}}, "ground_state": {"method": "r²SCAN", "program": "dft", "energy_above_hull_meV_per_atom": 12, "magnetic_order": "none"}, "notes_on_the_results": {"notes": ["If it's really a metal, free electrons largely hide the infrared lines.", "A separate calculation of its harmonic spectrum, by frozen waves, found no imaginary mode at its own wavevectors."]}, "run_times": {"this_property": ["r²SCAN relaxation in a fixed cell, 3 runs (8 atoms, 726 k-points): from 21 s (4 steps) to 48 s (3 steps) on 4 vCPUs, summing to 1.8 min.", "r²SCAN relaxation in a fixed cell, 2 runs (8 atoms, 726 k-points): 6 s (1 step) and 9 s (2 steps) on 16 vCPUs (AMD EPYC).", "r²SCAN DFPT Γ-point phonons with their ground state, 3 runs (8 atoms, 726 k-points): 6.4 to 8.4 min each on 16 vCPUs (AMD EPYC), summing to 22 min.", "Together these used 6.0 vCPU-hours."]}}